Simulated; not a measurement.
{"formula": "BN", "space_group": "P6_3/mmc", "property": "a dopant's or impurity's charge states, levels and formation energy", "of": {"defect": "O on N's site"}, "series": ["Guests on N's site in BN (P6_3/mmc)", "O on N's site in different crystals"], "results": {"r²SCAN+rVV10": {"method": {"name": "r²SCAN+rVV10 supercell at one k-point, searched from several starting structures in PBEsol, corrected for its size, and set against HSE06's band edges, with the energies of the states that are stable or nearly so from a larger supercell of 200 atoms", "program": "VASP 6.6.1 for the supercells and the alignment of the band edges, and our DFT code for the host's permittivities, gap in HSE06 and competing phases, with our own scripts for the search, the relaxations and the size correction", "known_error": "As it's run here, 16 levels of single donors were 0.12 eV from measured ones on average, or 39% of their mean depth. It gave no value for 4 more, which may be the harder ones. The tests of the method as it's run here weren't blind: the calculation, and our rules for which values count, were refined after results on those cases had been seen, though nothing was fitted to them. With earlier builds and no larger supercell, a blind test missed our pass mark on 20 donors, whose depths were 0.15 eV from measured ones on average (75% of the mean depth). Formation energies were checked only for 8 interstitial 3d metals in Si, and were 0.43 eV (16%) from measured ones on average, and mostly too low.", "formation_energies": "They are VASP's, all lowered by 0.02 eV, which is our DFT code's difference from it on single points at a charge of +1, each with its own elements. That is because VASP's PAW files here are lighter."}, "values": {"host_band_gap_in_HSE06_eV": 5.51, "stable_charges": [1, 0, -1], "transition_levels": [{"charges": "+1/0", "rests_on": "the carrier's orbital in the distorted cell without it, which avoids self-interaction", "above_valence_band_eV": 4.24, "below_conduction_band_eV": 1.27, "kind": "electron localised at the defect"}, {"charges": "0/-1", "above_valence_band_eV": null, "below_conduction_band_eV": null}], "formation_energy_with_fermi_level_at_valence_band_top_eV": {"+1": -1.54, "0": 2.7, "-1": 7.74}, "formation_energy_with_fermi_level_in_mid_gap_eV": 1.21, "growth_for_these_energies": {"favours_the_defect": "most", "chemical_potentials_from_elements_at_0_K_eV": {"O": -4.17, "N": -2.61}, "in_equilibrium_with": ["solid B₆O from the Materials Project", "solid B₂O₃ from the Materials Project"]}, "unpaired_electrons": {"+1": 0, "0": 1, "-1": 0}, "capture_of_a_carrier": {"charge_before": 0, "captures": "hole", "zero_phonon_line_eV": 4.24, "relaxation_energy_eV": 1.58, "mean_phonon_energy_meV": 97, "huang_rhys_factor": 16.4, "classical_barrier_to_nonradiative_capture_eV": 1.12, "emission_peak_if_radiative_eV": 2.66, "emission_width_at_300_K_eV": 0.94}}, "bader_charges": {"method": "Bader's partition of r²SCAN+rVV10's density in our DFT code, on VASP's structures and spins, in units of e. They are usually much smaller than formal charges.", "by_the_cell's_charge": {"+1": {"guest": -1.66, "atom_that_it_replaces": -2.31, "nearest_neighbours": [{"element": "B", "count": 3, "mean_charge": 2.33, "in_the_perfect_crystal": 2.31}]}, "−1": {"guest": -1.63, "atom_that_it_replaces": -2.31, "nearest_neighbours": [{"element": "B", "count": 2, "mean_charge": 2.35, "in_the_perfect_crystal": 2.31}]}}}, "second_code": {"method": "Our DFT code repeated the stable states in r²SCAN+rVV10 as single points on VASP's structures and spins, with its own PAW files and its own energies of the elements. It then searched each for a lower electronic state, with the spin free and the atoms held. The structures, the band edges, any change in a larger supercell and any hydrogen-like estimate are taken from the first calculation, so those aren't checked. For a localised carrier only the closed shell at its structure was repeated, since its energy is taken from that.", "levels_above_valence_band": {"(+1/0)": {"VASP_eV": 4.24, "dft_eV": 4.28, "difference_as_percent_of_the_gap": 0.7}}, "formation_energy_from_the_elements_in_mid_gap": {"VASP_eV": -0.33, "dft_eV": -0.34, "difference_as_percent": -5.2}, "search_by_charge": {"+1": "It found no state more than 0.05 eV lower.", "−1": "It found no state more than 0.05 eV lower."}}}, "HSE06": {"method": {"name": "HSE06 supercell at one k-point, with the atoms relaxed from where r²SCAN+rVV10 left them after a search in PBEsol, and corrected for its size, with r²SCAN+rVV10's changes of energy in a larger supercell of 200 atoms", "program": "Our DFT code, after the semilocal runs in VASP 6.6.1, with our own scripts for the search, the relaxations and the size correction", "known_error": "As it's run here, 19 levels of single donors were 0.10 eV from measured ones on average, or 32% of their mean depth. It gave no value for 1 more, which may be the harder ones. The tests of the method as it's run here weren't blind: the calculation, and our rules for which values count, were refined after results on those cases had been seen, though nothing was fitted to them. With an earlier build of VASP, no larger supercell and the atoms held, a blind test missed our pass mark on 20 donors, whose depths were 0.13 eV from measured ones on average (59% of the mean depth)."}, "values": {"host_band_gap_eV": 5.51, "stable_charges": [1, -1], "further_charges_may_be_stable": true, "transition_levels": [{"charges": "+1/-1", "above_valence_band_eV": 4.73, "below_conduction_band_eV": 0.78}]}, "second_code": {"method": "For a random sample, VASP repeated this study in HSE06 with its own PAW files, from the same structures of r²SCAN's, which it relaxed. It shares the host's gap, the step from the supercell's k-point to the valence-band top, the permittivity and r²SCAN's changes in a larger supercell. It tried only the spins that r²SCAN had, and made no search for a lower state.", "levels_above_valence_band": {"(+1/−1)": {"dft_eV": 4.73, "VASP_eV": 4.71, "difference_as_percent_of_the_gap": -0.4}}, "formation_energy_from_the_elements_in_mid_gap": {"dft_eV": -0.3, "VASP_eV": -0.28, "difference_as_percent": 6.4}}}, "DD-RSH-CAM": {"method": {"name": "DD-RSH-CAM supercell at one k-point, with the atoms relaxed from where r²SCAN+rVV10 left them after a search in PBEsol, and corrected for its size, with r²SCAN+rVV10's changes of energy in a larger supercell of 200 atoms", "program": "Our DFT code, after the semilocal runs in VASP 6.6.1, with our own scripts for the search, the relaxations and the size correction", "known_error": "As it's run here, 20 levels of single donors were 0.15 eV from measured ones on average, or 50% of their mean depth, and mostly too deep. The tests of the method as it's run here weren't blind: the calculation, and our rules for which values count, were refined after results on those cases had been seen, though nothing was fitted to them. With an earlier build of VASP, no larger supercell and the atoms held, a blind test missed our pass mark on 17 donors, whose depths were 0.19 eV from measured ones on average (79% of the mean depth)."}, "values": {"host_band_gap_eV": 6.73, "stable_charges": [1, 0, -1], "transition_levels": [{"charges": "+1/0", "above_valence_band_eV": 5.53, "below_conduction_band_eV": 1.2}, {"charges": "0/-1", "above_valence_band_eV": 5.65, "below_conduction_band_eV": 1.08}], "capture_of_a_carrier": {"charge_before": 0, "captures": "hole", "zero_phonon_line_eV": 5.53, "relaxation_energy_eV": 1.54, "mean_phonon_energy_meV": 104, "huang_rhys_factor": 14.8, "classical_barrier_to_nonradiative_capture_eV": 2.59, "emission_peak_if_radiative_eV": 3.99, "emission_width_at_300_K_eV": 0.96}}, "second_code": {"method": "For a random sample, VASP repeated this study in DD-RSH-CAM with its own PAW files, from the same structures of r²SCAN's, which it relaxed. It shares the host's gap, the step from the supercell's k-point to the valence-band top, the permittivity and r²SCAN's changes in a larger supercell. It tried only the spins that r²SCAN had, and made no search for a lower state.", "levels_above_valence_band": {"(+1/0)": {"dft_eV": 5.53, "VASP_eV": 5.5, "difference_as_percent_of_the_gap": -0.5}, "(0/−1)": {"dft_eV": 5.65, "VASP_eV": 5.63, "difference_as_percent_of_the_gap": -0.3}}}}}, "agreement": "The functionals r²SCAN+rVV10, HSE06 and DD-RSH-CAM agree that this defect can turn positive (a donor level) or negative (an acceptor level), but not on its charges: in r²SCAN+rVV10 and DD-RSH-CAM it is stable at a charge of +1, 0 and −1; in HSE06 at +1 and −1. A level counts here however deep it is, and needn't dope the crystal. Further charges may be stable in HSE06. The one level that can be compared is (+1/0): r²SCAN+rVV10 and DD-RSH-CAM put it 77% and 82% of the way up their gaps, and differ by 5% of the gap. Levels that aren't settled in r²SCAN+rVV10 are left out of this comparison, and may differ more. These results aren't independent: the hybrids start from r²SCAN+rVV10's structures and spins, or from each other's, and try no other charge, and r²SCAN+rVV10 takes HSE06's band edges.", "formation_energy_from_the_elements_in_mid_gap": {"about": "The guest comes from its element at 0 K, and any atom that it replaces returns to its own, so no compound limits their chemical potentials. The Fermi level is in the middle of HSE06's gap, and each method has its own lowest charge there. The elements have r²SCAN's structures and magnetic orders in each method, but for weak moments and moves worth under 0.05 eV, and any change that r²SCAN found in a larger supercell is added in each. Unless it's noted otherwise, the r²SCAN and rev-vdW-DF2 values are VASP's, shifted by our DFT code's difference from it on single points in r²SCAN. The HSE06 value comes from the same code and supercells as its levels, with no dispersion forces. The rev-vdW-DF2 value comes from single points in VASP on r²SCAN's structures and spins, at each charge within 0.5 eV of the lowest in r²SCAN. HSE06's and rev-vdW-DF2's formation energies haven't been checked against measurements.", "r²SCAN+rVV10": {"program": "VASP, shifted towards our DFT code", "charge": 1, "energy_eV": -0.34}, "HSE06": {"program": "our DFT code", "charge": 1, "energy_eV": -0.3, "by_charge_with_fermi_level_at_valence_band_top_eV": {"+1": -3.06, "−1": 6.41}}, "rev-vdW-DF2": {"program": "VASP, shifted towards our DFT code", "charge": 1, "energy_eV": -0.31}, "agreement": {"on_the_sign": "they agree", "spread_eV": 0.04, "spread_as_percent_of_the_mean_size": 13}}, "explaining_quantities": {"about": "These are for the first supercell, and the charges that came out stable, except those whose energy is only an estimate. Each functional relaxes from the last one's structure, and stops once it's predicted to gain under 8 meV more (16 in r²SCAN, after its first step), so distances may be a few hundredths of an Å off its own minimum, or still the last one's. One k-point can split bonds that should be equal, by as much as 6% for a soft centre in a narrow gap, and so a splitting of that size doesn't show a real distortion. A guest's move off its site may be false too. Orbitals are Kohn–Sham ones at the supercell's one k-point, which misses the band edges, and count from that functional's own valence-band top with no correction for the cell's charge, so they aren't transition levels. The nearest atoms needn't all be bonded.", "host_band_edges_on_r²SCAN+rVV10's_structure_with_the_mean_potentials_aligned": {"r²SCAN+rVV10": {"valence_band_top_eV": 0.0, "conduction_band_bottom_eV": 4.76}, "HSE06": {"valence_band_top_eV": -0.55, "conduction_band_bottom_eV": 4.96}}, "host_static_permittivity_in_r²SCAN_principal_values": [3.2, 6.3, 6.3], "r²SCAN+rVV10": {"moments_and_shares": "within VASP's atomic spheres", "nearest_atoms_of_the_replaced_atom_Å": {"B": [1.44, 1.44, 1.44]}, "by_charge": {"+1": {"no_atom_moved_in_this_functional": true, "nearest_atoms_Å": {"B": [1.48, 1.49, 1.49]}, "guest_off_its_site_Å": 0.0, "largest_move_of_a_host_atom_Å": 0.05, "the_cell's_moment_μB": 0, "highest_filled_orbital": {"eV": -0.12, "percent_on_the_guest": 0}, "lowest_empty_orbital": {"eV": 4.82, "percent_on_the_guest": 3}}, "0": {"nearest_atoms_Å": {"B": [1.45, 1.45, 1.62]}, "guest_off_its_site_Å": 0.17, "largest_move_of_a_host_atom_Å": 0.36, "percent_of_the_trapped_carrier_on_the_guest": 9}, "-1": {"nearest_atoms_Å": {"B": [1.42, 1.43, 1.83]}, "guest_off_its_site_Å": 0.34, "largest_move_of_a_host_atom_Å": 0.87, "the_cell's_moment_μB": 0, "highest_filled_orbital": {"eV": 2.01, "percent_on_the_guest": 7}, "lowest_empty_orbital": {"eV": 5.06, "percent_on_the_guest": 2}}}}, "HSE06": {"moments_and_shares": "Hirshfeld's and Voronoi's, in our DFT code", "nearest_atoms_of_the_replaced_atom_Å": {"B": [1.44, 1.44, 1.44]}, "by_charge": {"+1": {"no_atom_moved_in_this_functional": true, "nearest_atoms_Å": {"B": [1.48, 1.49, 1.49]}, "guest_off_its_site_Å": 0.0, "largest_move_of_a_host_atom_Å": 0.05, "the_cell's_moment_μB": 0, "highest_filled_orbital": {"eV": -0.12, "percent_on_the_guest": 0}, "lowest_empty_orbital": {"eV": 5.58, "percent_on_the_guest": 3}}, "-1": {"nearest_atoms_Å": {"B": [1.42, 1.42, 1.83]}, "guest_off_its_site_Å": 0.33, "largest_move_of_a_host_atom_Å": 0.86, "the_cell's_moment_μB": 0, "highest_filled_orbital": {"eV": 2.17, "percent_on_the_guest": 6}, "lowest_empty_orbital": {"eV": 5.82, "percent_on_the_guest": 1}}}}, "DD-RSH-CAM": {"moments_and_shares": "Hirshfeld's and Voronoi's, in our DFT code", "nearest_atoms_of_the_replaced_atom_Å": {"B": [1.44, 1.44, 1.44]}, "by_charge": {"+1": {"no_atom_moved_in_this_functional": true, "nearest_atoms_Å": {"B": [1.48, 1.49, 1.49]}, "guest_off_its_site_Å": 0.0, "largest_move_of_a_host_atom_Å": 0.05, "the_cell's_moment_μB": 0, "highest_filled_orbital": {"eV": -0.12, "percent_on_the_guest": 0}, "lowest_empty_orbital": {"eV": 6.83, "percent_on_the_guest": 2}}, "0": {"nearest_atoms_Å": {"B": [1.44, 1.44, 1.6]}, "guest_off_its_site_Å": 0.16, "largest_move_of_a_host_atom_Å": 0.35, "the_cell's_moment_μB": 1, "moment_on_the_guest_μB": 0.08, "highest_filled_orbital": {"eV": 4.11, "percent_on_the_guest": 7}, "lowest_empty_orbital": {"eV": 6.96, "percent_on_the_guest": 1}}, "-1": {"nearest_atoms_Å": {"B": [1.41, 1.41, 1.85]}, "guest_off_its_site_Å": 0.33, "largest_move_of_a_host_atom_Å": 0.85, "the_cell's_moment_μB": 0, "highest_filled_orbital": {"eV": 2.32, "percent_on_the_guest": 5}, "lowest_empty_orbital": {"eV": 7.07, "percent_on_the_guest": 1}}}}}, "structure": {"host": {"relaxed_in": "r²SCAN+rVV10", "relaxed_by": "our DFT code", "cell": {"a": 2.501, "c": 6.529}, "sites": [["B", "2c", "1/3", "2/3", 0.25], ["N", "2d", "1/3", "2/3", 0.75]], "starting_structure": "a measured one from the Crystallography Open Database"}, "defect_in_r²SCAN+rVV10": {"supercell_vectors_Å": [[3.751, -6.497, 6.529], [-7.502, 0.0, 6.529], [-5.001, -8.662, 0.0]], "the_16_nearest_atoms_from_the_guest_by_charge_Å": {"+1": [["B", 1.29, -0.74, 0.0], ["B", -1.29, -0.74, 0.0], ["B", 0.0, 1.49, 0.0], ["N", 1.24, -2.16, 0.0], ["N", -1.24, -2.16, 0.0], ["N", -2.49, 0.0, 0.0], ["N", 2.49, 0.0, 0.0], ["N", -1.25, 2.15, 0.0], ["N", 1.25, 2.16, 0.0], ["B", 0.0, -2.9, 0.0], ["B", 2.51, 1.45, 0.0], ["B", -2.51, 1.45, 0.0], ["B", 0.0, 0.0, -3.25], ["B", 0.0, 0.0, 3.26], ["N", 1.25, -0.72, -3.24], ["N", -1.25, -0.72, -3.24]], "0": [["B", 0.04, 1.44, 0.08], ["B", -1.23, -0.75, 0.08], ["B", 1.33, -0.77, 0.52], ["N", -2.45, -0.02, 0.11], ["N", -1.2, 2.14, 0.12], ["N", -1.19, -2.18, 0.13], ["N", 1.29, 2.12, 0.13], ["N", 1.3, -2.2, 0.17], ["N", 2.55, -0.02, 0.17], ["B", -2.46, 1.42, 0.13], ["B", 0.07, -2.92, 0.13], ["B", 2.56, 1.4, 0.13], ["B", 0.05, -0.03, -3.11], ["N", 0.04, 1.41, -3.1], ["N", -1.2, -0.75, -3.1], ["N", 1.3, -0.75, -3.12]], "-1": [["B", 1.25, -0.65, -0.16], ["B", -1.25, -0.66, -0.16], ["B", 0.01, 1.4, -1.18], ["N", 1.25, -2.08, -0.18], ["N", -1.25, -2.09, -0.18], ["N", -2.47, 0.09, -0.28], ["N", 2.48, 0.1, -0.27], ["N", -1.23, 2.22, -0.77], ["N", 1.25, 2.22, -0.75], ["B", 0.0, -2.81, -0.2], ["B", 0.04, 0.33, -2.81], ["B", 0.04, 0.11, 2.91], ["B", -2.46, 1.54, -0.48], ["B", 2.47, 1.54, -0.46], ["N", 1.29, -0.61, 2.87], ["N", -1.21, -0.62, 2.92]]}}}, "notes": {"on all the methods": ["Charges from +1 to −1 were calculated, in a supercell of 96 atoms whose images lie 9.9 Å apart. There, at one mean-value k-point, away from Γ, VASP relaxed 29 defect structures with PBEsol, and then, with r²SCAN+rVV10, the best at each charge that the defect held. A relaxation stops, often at its first step in the second functional, once it is predicted to gain under 4 meV more in the first or 8 meV in the second (16 after its first step), and that gain is counted. One that runs out of steps may have up to 50 meV left. The size correction (after Kumagai and Oba) uses a static permittivity of 3.2 to 6.3 by axis. Of the structures in PBEsol, 16 began from random distortions, at charges of +1 and −1. Where PBEsol left other forms near the best there, the lowest few were relaxed in r²SCAN+rVV10 too. Last, one in PBEsol began from the best structure of a nearby charge. That stage, with its finds carried to nearby charges, lowered the first supercell's own state by 0.51 eV at 0 and 0.80 eV at −1.", "Each layer's mean position in its plane was held, since in a supercell one defect can make whole layers slide, as it couldn't in a large crystal.", "Only the nearest neighbours are listed, so longer bonds may be left out.", "Every value leaves out spin–orbit coupling, which in r²SCAN+rVV10 hardly changes the host's gap.", "The host was relaxed with its symmetry kept. On a coarser k-mesh that both codes took, VASP's gap with the supercell's PAW files differs from our DFT code's in HSE06 by −0.008 eV (−0.1%), and in DD-RSH-CAM by −0.008 eV (−0.1%).", "DD-RSH-CAM's share of exact exchange comes from the electronic permittivity in r²SCAN, and wasn't made self-consistent. Fitted to the screening in the random-phase approximation on r²SCAN's bands, its inverse range is 1.42 Å⁻¹.", "The search can still miss a lower structure. In 91 settled defects of a random sample, twelve further random starting structures at each charge that they held lowered the least energy at some Fermi level by over 0.1 eV in 11, in r²SCAN's first supercell. The median of those falls was 0.4 eV (17% of the gap), and the largest 1.9 eV. Counting unstable charges too, 27 of 424 states fell by over 0.1 eV. This record's values include no such further random structures.", "To scale any error here, 0.1 eV is 1.8% of this crystal's gap in HSE06. The tests and other runs of ours that the methods' notes cite mostly used earlier builds of the programs."], "on r²SCAN+rVV10": ["Aligned by the mean electrostatic potential, HSE06's valence-band top lies 0.55 eV below r²SCAN+rVV10's, and its conduction-band bottom 0.21 eV above r²SCAN+rVV10's, whose gap is 4.76 eV with the supercell's settings. Unless it is said below, a deep level stays put while those edges move, so its depth changes by that edge's shift.", "With r²SCAN+rVV10, VASP also relaxed the states that are stable or nearly so in a larger supercell, of 200 atoms whose images lie 12.5 Å apart, and corrected them likewise. That changed their energies by +0.03 eV at +1, −0.02 eV at 0 with the electron trapped and −0.11 eV at −1. The results include those changes, while the structures and the relaxation that follows a capture are the first cell's. Any other charge takes the change of the nearest one that was repeated without a trapped carrier. Counting from the valence-band top, the first cell alone gave (+1/0) at 4.29 eV; (0/−1) unsettled at 5.14 eV.", "At the level (+1/0) the electron is localised on a single B (one with 2 N and 1 O neighbours). Its energy is taken from the orbital that it fills, in the distorted cell with that orbital empty, since r²SCAN would spread it out, and moves with the conduction-band bottom from r²SCAN to HSE06. The level (0/−1) isn't settled, since if the localised electron comes out too deep, it comes out too near the conduction band. The crossing (+1/−1) doesn't depend on that, and lies 4.64 eV above the valence-band top.", "At a charge of +1, it has 3 B at 1.49 Å, where N had 3 B at 1.44 Å. At a charge of −1, it has 2 B at 1.42 Å, where N had 3 B at 1.44 Å (of which 1 B is now 1.83 Å away), and lies 0.3 Å off the site, and 2 B atoms have moved 0.8 to 0.9 Å off their sites. At a charge of 0 the defect has the localised electron. 52% of its orbital is on one B, with 9% on one O and 17% in all on two N nearby. The B's 2 bonds to N, of 1.41 Å, lengthen by 0.06 Å, and its bond to O, of 1.48 Å, lengthens by 0.14 Å. The B moves 0.41 Å out of the plane of those three.", "At a charge of 0 the defect can capture a hole from the valence-band top, which frees 4.24 eV. The atoms then move, by 2.0 amu^½ Å in mass-weighted distance, and give 1.58 eV to phonons, so the emission peaks at 2.66 eV. Of that relaxation, 0.13 eV is the correction for the cell's size, mostly for the ions' polarisation beyond it. The motion and its forces are only those within the cell. By the forces that set off that motion, the phonons' mean energy is 97 meV, and so the Huang–Rhys factor is 16. That makes the band 0.92 eV wide at half its height in the cold, and 0.94 eV at 300 K. The two states' parabolas cross 1.1 eV up, which is the classical barrier to capture without light. Any error in HSE06's gap passes into these energies. Stiff modes rule the phonons' mean energy, so the Huang–Rhys factor is a lower bound. In our tests of an earlier version of this method in GaN, emission peaks were 0.15 to 0.9 eV too low, or 4 to 26% of its gap.", "These numbers aren't settled, and are only for information. Counted from the valence-band top, the runs put the level (0/−1) at 5.04 eV.", "N₂ and O₂ are taken as no richer than at 1000 K and 1 bar, and all else is at 0 K. With the Fermi level less than 1.54 eV above the valence-band top its energy is below zero, so it would form until it had pushed the Fermi level back.", "HSE06 often makes so wide a gap too narrow, by a few tenths of an eV or, in the widest, by over 2 eV, so levels may lie further from one edge or both than is given, and one just inside the true gap may be missed. The edges' error also passes into the formation energies of charged states, and of those with a shallow or localised carrier.", "The chemical potentials rest on energies at 0 K in r²SCAN+rVV10, by our DFT code, of the elements, the host and any competing phases, each relaxed within its symmetry and searched for lower magnetic states in small cells. Those phases were picked from lists of known and predicted crystals by earlier calculations and learned potentials' estimates, so one may have been missed. Unmeasured cells that seem to be only the host with a little of the guest weren't counted."], "on HSE06": ["Our DFT code then relaxed the perfect cell and four of the defect's structures in HSE06, on the same lattice but without dispersion forces. The perfect cell's atoms hardly moved. The valence-band top is the perfect cell's highest level, moved by HSE06's step from its k-point to the true top, and the gap of 5.5 eV is HSE06's by our DFT code.", "At each structure's end our DFT code searched for a lower electronic state, with the net spin free. The atoms were held in that search, so it can miss a state that is lower only once they have moved. For the states that count it found none more than 0.03 eV lower.", "With r²SCAN+rVV10, VASP also relaxed the states that are stable or nearly so in a larger supercell, of 200 atoms whose images lie 12.5 Å apart, and corrected them likewise. That changed their energies by +0.03 eV at +1, −0.02 eV at 0 and −0.11 eV at −1. HSE06 wasn't run in that cell, and its energies at those charges are given the same changes. Any other charge takes the change of the nearest one that was repeated without a trapped carrier. Where its own electron is spread and not trapped, that state takes the change of the one without it.", "As the Fermi level rises through the gap, the defect's charge goes from +1 to −1. (+1/−1) lies 4.73 eV above the valence-band top and 0.78 eV below the conduction-band bottom. It takes more than one electron at once, but there the charge 0 lies 0.04 eV higher, so near that a negative U isn't shown.", "Counting from the valence-band top, the study from r²SCAN+rVV10's energies, in the same gap, has (+1/0) at 4.24 eV; (0/−1) unsettled at 5.04 eV. That study's energy at a charge of 0 isn't plain r²SCAN's, whose self-interaction tends to spread a carrier. The trapped electron's energy is taken from its orbital, as calculated in the same structure without that carrier.", "At a charge of +1, it has 3 B at 1.49 Å, where N had 3 B at 1.44 Å. At a charge of −1, it has 2 B at 1.42 Å, where N had 3 B at 1.44 Å (of which 1 B is now 1.83 Å away), and lies 0.3 Å off the site, and 2 B atoms have moved 0.8 to 0.9 Å off their sites.", "The defect's own relaxation in HSE06 gained 0.00 eV at +1, 0.02 eV at 0 and 0.02 eV at −1. With self-interaction taken out, the study in r²SCAN traps an electron 1.27 eV from the conduction-band bottom, at a charge of 0. Methods can differ by half an eV or more on such a carrier, even on one structure.", "The following capture's numbers are only for information, and aren't settled, since one of its two states isn't counted as stable. At a charge of −1 the defect can capture a hole from the valence-band top, which frees 4.69 eV. The atoms then move, by 5.3 amu^½ Å in mass-weighted distance, and give 2.40 eV to phonons, so the emission peaks at 2.29 eV. Of that relaxation, 0.12 eV is the correction for the cell's size, mostly for the ions' polarisation beyond it. The motion and its forces are only those within the cell. By the forces that set off that motion, the phonons' mean energy is 77 meV, and so the Huang–Rhys factor is 31. That makes the band 1.01 eV wide at half its height in the cold, and 1.06 eV at 300 K. The two states' parabolas cross 0.54 eV up, which is the classical barrier to capture without light. Any error in HSE06's gap passes into these energies. This capture is at the level (0/−1), 4.69 eV above the valence-band top and 0.83 eV below the conduction-band bottom. That isn't among the levels above, since the state at a charge of 0 misses being stable by 0.04 eV where it comes nearest. In that state, with one unpaired electron and 47% of the atoms' spin on one B, it has 3 B at 1.44 to 1.60 Å, where N had 3 B at 1.44 Å.", "HSE06 often makes so wide a gap too narrow, by a few tenths of an eV or, in the widest, by over 2 eV, so levels may lie further from one edge or both than is given, and one just inside the true gap may be missed."], "on DD-RSH-CAM": ["Our DFT code then relaxed the perfect cell and four of the defect's structures in DD-RSH-CAM, on the same lattice but without dispersion forces. The perfect cell's atoms hardly moved. The valence-band top is the perfect cell's highest level, moved by DD-RSH-CAM's step from its k-point to the true top, and the gap of 6.7 eV is DD-RSH-CAM's by our DFT code. DD-RSH-CAM's share of exact exchange falls from 100% at short range to 26% at long range, which is the inverse of the crystal's electronic permittivity, and is half way between at 0.3 Å.", "At each structure's end our DFT code searched for a lower electronic state, with the net spin free. The atoms were held in that search, so it can miss a state that is lower only once they have moved. For the states that count it found none more than 0.03 eV lower.", "With r²SCAN+rVV10, VASP also relaxed the states that are stable or nearly so in a larger supercell, of 200 atoms whose images lie 12.5 Å apart, and corrected them likewise. That changed their energies by +0.03 eV at +1, −0.02 eV at 0 and −0.11 eV at −1. DD-RSH-CAM wasn't run in that cell, and its energies at those charges are given the same changes. Any other charge takes the change of the nearest one that was repeated without a trapped carrier. Where its own electron is spread and not trapped, that state takes the change of the one without it.", "As the Fermi level rises through the gap, the defect's charge goes from +1 to 0, then −1. (+1/0) lies 5.53 eV above the valence-band top and 1.20 eV below the conduction-band bottom. (0/−1) lies 5.65 eV above the valence-band top and 1.08 eV below the conduction-band bottom.", "Counting from the valence-band top, the study from r²SCAN+rVV10's energies, in HSE06's gap of 5.5 eV, has (+1/0) at 4.24 eV; (0/−1) unsettled at 5.04 eV. That puts (+1/0) 1.27 eV below HSE06's conduction-band bottom. That study's energy at a charge of 0 isn't plain r²SCAN's, whose self-interaction tends to spread a carrier. The trapped electron's energy is taken from its orbital, as calculated in the same structure without that carrier.", "At a charge of +1, it has 3 B at 1.49 Å, where N had 3 B at 1.44 Å. At a charge of 0, with one unpaired electron and 48% of the atoms' spin on one B, it has 3 B at 1.44 to 1.60 Å, where N had 3 B at 1.44 Å. At a charge of −1, it has 2 B at 1.41 Å, where N had 3 B at 1.44 Å (of which 1 B is now 1.85 Å away), and lies 0.3 Å off the site, and 2 B atoms have moved 0.8 to 0.9 Å off their sites.", "The defect's own relaxation in DD-RSH-CAM gained 0.00 eV at +1, 0.03 eV at 0 and 0.06 eV at −1. With self-interaction taken out, the study in r²SCAN traps an electron 1.27 eV from the conduction-band bottom, at a charge of 0. Methods can differ by half an eV or more on such a carrier, even on one structure.", "At a charge of 0 the defect can capture a hole from the valence-band top, which frees 5.53 eV. The atoms then move, by 2.0 amu^½ Å in mass-weighted distance, and give 1.54 eV to phonons, so the emission peaks at 3.99 eV. Of that relaxation, 0.14 eV is the correction for the cell's size, mostly for the ions' polarisation beyond it. The motion and its forces are only those within the cell. By the forces that set off that motion, the phonons' mean energy is 104 meV, and so the Huang–Rhys factor is 15. That makes the band 0.94 eV wide at half its height in the cold, and 0.96 eV at 300 K. The two states' parabolas cross 2.6 eV up, which is the classical barrier to capture without light. Any error in DD-RSH-CAM's gap passes into these energies. Stiff modes rule the phonons' mean energy, so the Huang–Rhys factor is a lower bound. This hybrid's light, as it's calculated here, wasn't checked against measurement.", "The charge 0 is stable by only 0.06 eV, which is within this method's error, so it may not be stable at all."]}, "run_times": ["HSE06 single point, with a search for lower states, in our DFT code (96 atoms): 15 s on one H200.", "HSE06 relaxation, with a search for lower states, in our DFT code, 4 runs (96 atoms): 10 to 27 s each on one H100.", "HSE06 band edges of the host in our DFT code (4 atoms): 8 s on 16 vCPUs (AMD EPYC).", "HSE06 relaxation, with a search for lower states, in our DFT code (96 atoms): 17 s on one H200.", "DD-RSH-CAM single point, with a search for lower states, in our DFT code, 2 runs (96 atoms): 13 to 19 s each on one H100.", "DD-RSH-CAM relaxation, with a search for lower states, in our DFT code, 4 runs (96 atoms): 15 to 28 s each on one H100.", "DD-RSH-CAM band edges of the host in our DFT code (4 atoms): 11 s on 16 vCPUs (AMD EPYC).", "DD-RSH-CAM relaxation, with a search for lower states, in our DFT code (96 atoms): 32 s on one H200.", "HSE06 single point, with a search for lower states, in our DFT code (96 atoms): 14 s on one H100.", "HSE06 single point of a reference in our DFT code, 2 runs (2 atoms): 6 to 10 s each on 8 vCPUs (AMD EPYC).", "r²SCAN+rVV10 single point, with a search for lower states, in our DFT code, 4 runs (96 atoms): 54 to 60 s each on 8 vCPUs (AMD EPYC).", "r²SCAN+rVV10 single point of a reference in our DFT code, 2 runs (2 atoms): 8 to 19 s each on 8 vCPUs (AMD EPYC)."]}